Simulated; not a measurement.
{"material": "amorphous Si₆₃Y₃₇ oxynitride with 32% N", "family": "silicate glasses and oxynitrides", "design": {"base": "Si", "second": "Y", "second_percent": 37, "third": null, "third_percent": 0, "fourth": null, "fourth_percent": 0, "nitrogen": 32}, "nominal_atomic_percent": {"N": 19.52, "O": 41.49, "Si": 24.56, "Y": 14.43}, "method": "One cell of this glass, which learned potentials quenched from the melt and DFT then relaxed. One cell's values scatter about the glass's. Springs kept the hot anions from pairing. So fast a quench leaves more disorder than a real glass has, and the composition may really crystallise or unmix. VASP then calculated the cells in r²SCAN+rVV10 at one k-point, without spin. A cell counts as relaxed if no force is over 0.15 eV/Å. A learned potential proposes how the ions follow a strain or a field, and directions in which it slides are pinned. That can leave one cell's modulus a fifth too high. The moduli are Voigt's averages, an upper bound. Neighbours are counted within 1.32 times the cation's usual distance to its three nearest anions, and their means are over the cations. The mean bond length averages each kind of bond's median. The formation energy is from the elements' crystals and molecules, whose runs had their own cutoff and k-meshes, with no correction. The electrons' responses are plain r²SCAN's. The spectrum is of independent electrons on a finer mesh, with the empty bands raised by HSE06's shift. Tauc's line is fitted where α is 30,000 to 200,000 per cm, and no gap is given where it ends well below the cells' lowest transitions. The index is at 633 nm, from ε∞ in a finite field, with that spectrum's dispersion.", "check_against_measurements": {"summary": "Against measurements on dense films and bulk glasses of oxides and oxynitrides, this method's mean error, and its root-mean-square error in a change, were: density 1% low and 5% (45 cases); Young's modulus 18% low and 21% (29 cases); index 1% high and 3% (34 cases); dielectric constant κ 3% low and 37% (76 cases); Tauc gap 13% low and 23% (31 cases, and 1 with no value). Over amorphous materials of all sorts, they were 1% high and 2% for 50 bond lengths, and 1% high and 13% for 53 coordination numbers. No formation energy or thermal conductivity was compared.", "properties": {"density": {"bar": "met", "least_change_taken_as_resolved": "12%"}, "Young's modulus": {"bar": "missed, with an error in a change of 21% (23% among films), against a bar of 11% and 64% for predicting no change", "least_change_taken_as_resolved": "26%"}, "refractive index": {"bar": "missed, with an error in a change of 4.1% among films, against a bar of 3.5% and 19% for predicting no change", "least_change_taken_as_resolved": "7%"}, "dielectric constant κ": {"bar": "missed, with an error in a change of 37% (45% among films), against a bar of 15% and 90% for predicting no change", "least_change_taken_as_resolved": "45%"}, "Tauc gap": {"bar": "missed, with an error in a change of 23%, against a bar of 9% and 39% for predicting no change", "least_change_taken_as_resolved": "26%"}, "mean bond length": {"bar": "missed, with an error in a change of 2.7% among films, against a bar of 2% and 22% for predicting no change", "least_change_taken_as_resolved": "4%"}, "mean coordination number": {"bar": "missed, with an error in a change of 13% (15% among films), against a bar of 10% and 69% for predicting no change", "least_change_taken_as_resolved": "17%"}}}, "atoms_in_the_cell": {"N": 20, "O": 41, "Si": 25, "Y": 14}, "density_g_per_cm3": 3.752, "youngs_modulus_gpa": 109.857, "mean_coordination": 4.846, "mean_bond_length_angstrom": 1.997, "formation_energy_ev_per_atom": -2.642, "static_dielectric_constant": 10.276, "refractive_index": 1.87, "tauc_gap_ev": 4.541, "bulk_modulus_gpa": 97.049, "shear_modulus_gpa": 41.887, "electronic_dielectric_constant": 3.409, "hse06_gap_between_levels_at_gamma_ev": 4.288, "failures": [], "structure_from_the_learned_potential": {"cubic_cell_side_angstrom": 10.862, "positions_angstrom": {"N": [[4.11, 5.058, 8.069], [6.931, 4.497, 7.908], [3.463, 7.187, 9.827], [9.281, 7.415, 1.252], [4.625, 2.237, 7.192], [5.56, 0.364, 1.109], [4.866, 0.508, 9.224], [3.101, 1.488, 0.53], [10.773, 1.342, 2.043], [3.611, 6.332, 2.338], [9.405, 5.921, 7.589], [2.936, 2.66, 8.923], [5.891, 8.595, 9.982], [0.613, 1.419, 5.231], [8.198, 0.829, 1.068], [7.98, 6.661, 9.596], [6.108, 10.794, 6.176], [3.484, 4.398, 0.098], [9.814, 4.132, 1.351], [2.362, 0.169, 7.775]], "O": [[5.522, 5.292, 5.662], [6.636, 2.834, 0.103], [8.737, 0.693, 3.793], [0.378, 2.004, 7.879], [7.891, 9.734, 8.251], [8.489, 1.363, 8.979], [10.573, 3.849, 6.272], [4.089, 3.734, 2.771], [10.845, 3.265, 3.739], [0.11, 6.49, 5.577], [6.346, 2.331, 2.659], [1.077, 8.202, 1.5], [9.879, 9.879, 1.904], [1.031, 3.35, 10.755], [1.683, 4.639, 2.025], [5.898, 7.024, 7.813], [10.847, 8.387, 9.972], [1.227, 5.586, 7.724], [5.14, 8.203, 1.419], [1.0, 8.787, 6.197], [6.377, 5.979, 2.361], [2.955, 6.717, 5.262], [10.385, 10.418, 8.092], [8.437, 4.188, 3.75], [2.847, 8.955, 3.977], [6.6, 2.506, 5.342], [8.741, 0.707, 6.45], [2.285, 3.387, 6.415], [3.488, 9.735, 0.113], [9.18, 8.516, 6.126], [10.461, 8.399, 3.875], [7.88, 8.87, 3.074], [4.179, 1.141, 4.82], [8.786, 4.106, 9.736], [2.072, 0.87, 3.187], [0.608, 0.646, 10.097], [5.22, 7.759, 4.047], [10.552, 5.851, 3.186], [5.657, 5.802, 10.249], [4.0, 8.759, 6.363], [0.503, 6.006, 0.069]], "Si": [[6.377, 7.066, 9.433], [0.514, 4.605, 0.846], [10.856, 7.522, 0.458], [4.053, 5.577, 9.829], [0.686, 1.751, 3.524], [5.696, 5.418, 7.23], [8.321, 5.205, 8.609], [0.83, 0.523, 8.479], [4.346, 8.315, 10.756], [5.442, 1.428, 5.835], [8.849, 0.167, 7.954], [0.834, 2.618, 6.42], [3.455, 3.53, 7.55], [10.59, 8.078, 5.494], [2.654, 2.914, 10.543], [6.725, 1.673, 1.231], [3.63, 1.205, 8.285], [3.838, 8.031, 4.894], [5.112, 7.011, 2.567], [4.296, 0.371, 10.824], [9.902, 4.421, 3.037], [10.766, 5.422, 6.834], [9.325, 0.544, 2.282], [9.385, 8.434, 2.585], [3.331, 4.795, 1.802]], "Y": [[9.79, 2.262, 10.666], [2.56, 7.172, 7.452], [7.094, 9.516, 0.937], [9.419, 8.065, 8.406], [6.582, 2.498, 8.857], [8.882, 2.462, 5.179], [1.59, 6.878, 3.334], [7.832, 9.99, 5.104], [1.3, 10.529, 1.109], [6.146, 4.238, 3.88], [5.557, 9.547, 7.833], [4.157, 1.571, 2.694], [2.308, 10.608, 5.404], [8.007, 5.463, 0.725]]}}, "structure_relaxed_by_dft": {"cubic_cell_side_angstrom": 10.846, "positions_angstrom": {"N": [[4.102, 5.055, 8.068], [6.914, 4.486, 7.898], [3.452, 7.176, 9.836], [9.272, 7.424, 1.22], [4.599, 2.247, 7.174], [5.567, 0.353, 1.101], [4.853, 0.516, 9.21], [3.102, 1.483, 0.529], [10.763, 1.356, 2.041], [3.635, 6.318, 2.356], [9.374, 5.917, 7.547], [2.923, 2.66, 8.91], [5.877, 8.579, 9.984], [0.611, 1.414, 5.227], [8.197, 0.834, 1.052], [7.98, 6.651, 9.576], [6.107, 10.817, 6.223], [3.481, 4.39, 0.104], [9.801, 4.116, 1.354], [2.355, 0.158, 7.768]], "O": [[5.486, 5.28, 5.654], [6.628, 2.828, 0.085], [8.727, 0.69, 3.782], [0.369, 1.997, 7.876], [7.882, 9.704, 8.256], [8.474, 1.361, 8.952], [10.541, 3.837, 6.266], [4.073, 3.71, 2.772], [0.005, 3.276, 3.737], [0.102, 6.471, 5.544], [6.348, 2.327, 2.652], [1.082, 8.182, 1.496], [9.875, 9.868, 1.9], [1.034, 3.342, 10.75], [1.687, 4.66, 2.028], [5.892, 7.014, 7.799], [0.019, 8.366, 9.927], [1.217, 5.59, 7.706], [5.142, 8.216, 1.439], [0.985, 8.756, 6.22], [6.392, 5.987, 2.363], [2.939, 6.708, 5.275], [10.367, 10.394, 8.075], [8.423, 4.177, 3.756], [2.835, 8.932, 3.962], [6.581, 2.518, 5.334], [8.732, 0.692, 6.425], [2.268, 3.385, 6.402], [3.478, 9.723, 0.125], [9.153, 8.505, 6.099], [10.466, 8.394, 3.862], [7.872, 8.849, 3.063], [4.175, 1.124, 4.812], [8.797, 4.101, 9.708], [2.069, 0.857, 3.187], [0.608, 0.635, 10.088], [5.223, 7.764, 4.062], [10.517, 5.858, 3.166], [5.654, 5.799, 10.243], [3.978, 8.768, 6.354], [0.497, 5.989, 0.055]], "Si": [[6.38, 7.061, 9.419], [0.513, 4.599, 0.853], [0.004, 7.511, 0.443], [4.045, 5.571, 9.822], [0.689, 1.755, 3.523], [5.676, 5.406, 7.223], [8.31, 5.195, 8.585], [0.829, 0.511, 8.468], [4.336, 8.3, 10.762], [5.426, 1.442, 5.837], [8.831, 0.157, 7.933], [0.821, 2.609, 6.415], [3.437, 3.538, 7.541], [10.567, 8.062, 5.476], [2.652, 2.903, 10.532], [6.72, 1.668, 1.221], [3.614, 1.208, 8.271], [3.828, 8.016, 4.896], [5.126, 7.017, 2.578], [4.295, 0.368, 10.814], [9.882, 4.417, 3.037], [10.74, 5.412, 6.81], [9.321, 0.552, 2.27], [9.385, 8.418, 2.574], [3.34, 4.789, 1.803]], "Y": [[9.779, 2.257, 10.625], [2.511, 7.208, 7.469], [7.117, 9.483, 0.931], [9.426, 8.054, 8.376], [6.553, 2.472, 8.824], [8.858, 2.455, 5.175], [1.594, 6.853, 3.333], [7.798, 9.97, 5.085], [1.306, 10.504, 1.112], [6.132, 4.236, 3.874], [5.549, 9.53, 7.836], [4.161, 1.554, 2.692], [2.32, 10.588, 5.391], [7.99, 5.448, 0.714]]}}, "run_times": ["melt and quench on the learned potential PET-MAD-S 1.6 (with VASP's single points, to correct its pressure), 6 runs (100 atoms): 6,343 to 9,828 s each on 4 vCPUs (AMD EPYC).", "r²SCAN+rVV10 relaxation in VASP, 6 runs (100 atoms): 350 to 735 s each on 16 vCPUs (AMD EPYC, Intel Xeon).", "r²SCAN response to a field in VASP, 4 runs (100 atoms): 838 to 1,908 s each on 16 vCPUs (AMD EPYC, Intel Xeon).", "r²SCAN+rVV10 force constants in VASP, 4 runs (100 atoms): 609 to 741 s each on 16 vCPUs (AMD EPYC).", "r²SCAN+rVV10 elastic constants in VASP, 6 runs (100 atoms): 901 to 1,530 s each on 16 vCPUs (AMD EPYC, Intel Xeon).", "HSE06 levels in VASP, 4 runs (100 atoms): 186 to 265 s each on 16 vCPUs (AMD EPYC).", "r²SCAN optical spectrum in VASP, 4 runs (100 atoms): 461 to 823 s each on 16 vCPUs (AMD EPYC, Intel Xeon)."]}